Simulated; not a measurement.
{"formula": "Ag3CrCl2F6", "space_group": "C2/m", "property": "band gap", "method": {"name": "HSE06, without phonons or spin–orbit coupling", "program": "dft", "known_error": "In our tests HSE06 and r²SCAN disagreed on which magnets are half-metals, as on Co₂MnSi and Co₂FeSi, and we have no test of one spin's gap against measurement."}, "notes": ["HSE06 exaggerates a metal's splitting of the spins, and can make a half-metal of one that really has no such gap, or no moments.", "The calculation keeps the crystal's symmetry, so it could miss a gap that needs orbitals or charges to order, or atoms to pair.", "The remaining notes are on the crystal's structure and ground state.", "r²SCAN+U can choose the wrong magnetic order, or give one to a crystal that really has none."], "caution": "The crystal's structure or ground state is in some doubt; see the notes after the results.", "values": {"band_gap_eV": 0.0, "gap_of_one_spin_eV": 3.43, "sizes_of_the_largest_moments_within_atomic_spheres_μB": {"Cr": 1.82, "Ag": 0.29, "Cl": 0.15}}, "structure": {"cell": {"a": 12.359, "b": 6.329, "c": 4.849, "beta": 91.97}, "sites": [["Ag", "2a", 0, 0, 0], ["Ag", "4f", 0.25, 0.25, 0.5], ["Cr", "2d", 0, 0.5, 0.5], ["Cl", "4i", 0.1882, 0, 0.845], ["F", "4i", 0.3771, 0, 0.2766], ["F", "8j", 0.0667, 0.2867, 0.2977]], "relaxed_in": "r²SCAN+U (U = 1 eV on Cr)", "starting_structure": "a calculated one from the Alexandria database"}, "ground_state": {"method": "r²SCAN+U", "program": "dft", "energy_above_hull_meV_per_atom": 18, "band_gap_eV": 0.0, "magnetic_order": "ferrimagnetic"}, "notes_on_the_results": {"notes": ["The valence and conduction bands overlap, by at least 0.08 eV.", "It is a half-metal in HSE06: the minority spin has a gap of 3.43 eV, with the Fermi level about 0.5 eV above the gap's lower edge.", "In r²SCAN+U it isn't a half-metal.", "The remaining notes are on the crystal's structure and ground state.", "The crystal comes out as a metal with its U, which suits insulators: a U favours moments, and an order of charges or orbitals that would open a gap can be missed."]}, "run_times": {"this_property": ["HSE06 single point with band energies, 2 runs (12 atoms, 90 k-points, bands at 12 k-points, spin-polarised): 44 to 50 s each on 16 vCPUs (AMD EPYC).", "PBEsol+U single point, 2 runs (12 atoms, 18 k-points, spin-polarised): 6 s each on 4 vCPUs (AMD EPYC).", "PBEsol+U search for the lowest filling of the orbitals (12 atoms, 18 k-points, spin-polarised, light settings): 1.9 min on 4 vCPUs (Intel Xeon).", "Together these used 33 vCPU-minutes."]}}